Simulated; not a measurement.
{"formula": "Sr2Si5N8", "space_group": "Pmn2_1", "property": "Seebeck coefficient against doping and temperature", "of": {"carriers": "holes"}, "method": {"name": "Boltzmann equation at a constant relaxation time, on r²SCAN's bands with spin–orbit coupling", "program": "The DFT code and BoltzTraP2 26.3.1", "known_error": "In our only tests with gaps over 1 eV in r²SCAN, on three oxides and TiCoSb, whose gaps reach 2.2 eV, it fell short of all 14 measured coefficients, typically by a third. Our checks add no k-points between the lines that a note describes, so a value can occasionally be off by several times what they show, above all where many bands cross near an edge, as in a supercell."}, "notes": ["Each mass is that of one parabolic band with as many holes and the same conductivity or Seebeck coefficient.", "The values without an axis are for grains of all orientations side by side.", "While one sign of carrier conducts, the coefficient depends on how the relaxation time changes with energy, and not on its length. The second set of values has scattering in proportion to the density of states, which in doped crystals missed measurements by more, nearly always falling short, and sometimes had the wrong sign.", "Doping only moves the Fermi level in the static crystal's bands, which is crude at 10²¹ per cm³. Phonon drag and polarons are left out, and whether the crystal can be so doped or so heated isn't calculated.", "The remaining notes are on the crystal's structure and ground state.", "The gap in r²SCAN is typically 20 to 30% too narrow, by our tests."], "caution": "Some of these results are doubtful; see the notes after them.", "structure": {"cell": {"a": 5.707, "b": 6.834, "c": 9.331}, "sites": [["Sr", "2a", 0, 0.117, 0], ["Sr", "2a", 0, 0.1285, 0.3682], ["Si", "2a", 0, 0.5801, 0.9071], ["Si", "2a", 0, 0.5982, 0.4663], ["Si", "2a", 0, 0.9453, 0.6907], ["Si", "4b", 0.2482, 0.6672, 0.1854], ["N", "2a", 0, 0.414, 0.5951], ["N", "2a", 0, 0.5746, 0.0965], ["N", "2a", 0, 0.8093, 0.8462], ["N", "2a", 0, 0.8255, 0.5299], ["N", "4b", 0.2473, 0.0872, 0.6964], ["N", "4b", 0.2494, 0.5559, 0.3573]], "relaxed_in": "r²SCAN", "starting_structure": "a calculated one from the Materials Project"}, "values": {"net_doping_per_cm3": [1e+18, 1e+19, 1e+20, 1e+21], "seebeck_coefficient_microvolt_per_K": {"300 K": [628, 430, 237, 82], "600 K": [716, 518, 322, 140], "900 K": [764, 566, 369, 178]}, "seebeck_coefficient_with_scattering_by_density_of_states_microvolt_per_K": {"300 K": [578, 380, 191, 38], "600 K": [662, 464, 268, 87], "900 K": [712, 514, 317, 129]}, "seebeck_coefficient_by_axis_microvolt_per_K": {"a": {"300 K": [635, 437, 243, 85], "600 K": [718, 520, 323, 138], "900 K": [763, 565, 367, 175]}, "b": {"300 K": [609, 412, 221, 75], "600 K": [716, 518, 323, 155], "900 K": [776, 578, 381, 196]}, "c": {"300 K": [630, 432, 239, 76], "600 K": [708, 510, 312, 124], "900 K": [748, 549, 351, 157]}}, "conductivity_over_relaxation_time_1e18_per_ohm_m_s": {"300 K": [0.016, 0.16, 1.5, 13], "600 K": [0.013, 0.13, 1.3, 11], "900 K": [0.01, 0.1, 1.0, 9.2]}, "conductivity_over_relaxation_time_by_axis_1e18_per_ohm_m_s": {"a": {"300 K": [0.03, 0.3, 2.9, 26], "600 K": [0.025, 0.25, 2.5, 22], "900 K": [0.021, 0.21, 2.0, 18]}, "b": {"300 K": [0.012, 0.12, 1.1, 7.8], "600 K": [0.0087, 0.086, 0.84, 7.2], "900 K": [0.0073, 0.073, 0.72, 6.6]}, "c": {"300 K": [0.0056, 0.056, 0.55, 4.7], "600 K": [0.0045, 0.045, 0.45, 3.7], "900 K": [0.0035, 0.035, 0.34, 2.9]}}, "fermi_level_below_the_valence_band_top_eV": {"300 K": [-0.12, -0.06, 0.0, 0.11], "600 K": [-0.31, -0.19, -0.07, 0.08], "900 K": [-0.52, -0.34, -0.16, 0.04]}, "conductivity_mass_in_electron_masses": {"300 K": [1.8, 1.8, 1.9, 2.2], "600 K": [2.2, 2.2, 2.2, 2.6], "900 K": [2.7, 2.7, 2.7, 3.1]}, "seebeck_mass_in_electron_masses": {"300 K": [2.8, 2.8, 2.8, 2.8], "600 K": [2.8, 2.8, 2.8, 2.8], "900 K": [2.7, 2.7, 2.7, 2.6]}, "highest_power_factor_over_relaxation_time_1e10_W_per_m_K2_s": {"300 K": 10, "600 K": 22, "900 K": 29}, "doping_at_that_power_factor_per_cm3": {"300 K": 3e+20, "600 K": 7e+20, "900 K": 1e+21}, "seebeck_coefficient_at_that_power_factor_microvolt_per_K": {"300 K": 148, "600 K": 165, "900 K": 178}, "gap_of_these_bands_eV": 3.73}, "ground_state": {"method": "r²SCAN", "program": "dft", "energy_above_hull_meV_per_atom": 0, "magnetic_order": "none"}, "notes_on_the_results": {"notes": ["The bands have a gap of 3.73 eV, against a gap of 3.73 eV without spin–orbit coupling.", "Within 0.3 eV of their top, the valence bands have maxima at a point near k = (0, 0.18, 0) (2 valleys), at the zone-boundary point k = (0, 0, 0.5) (one valley, 0.08 eV lower), at the zone-boundary point k = (0.5, 0, 0) (one valley, with one spin, 0.24 eV lower) and at the zone-boundary point k = (0, 0.5, 0) (one valley, 0.29 eV lower). Here k is in the reciprocal axes of the conventional cell. Valleys with a barrier of under 15 meV between them count as one. Where the coupling parts the spins, a valley that is named for a point may lie beside it. Where two bands cross, the interpolation can make the crossing look like a valley.", "The sums count the calculated bands' states within 1.2 eV of the band edges, with BoltzTraP2's limit on the Fermi function's argument (fd._FD_XMAX) set to 60. For the second set, our script finds the mean squared velocity at each energy in bins of 0.005 meV, on up to eight randomly shifted k-meshes.", "BoltzTraP2 interpolated the bands from 379 k-points that symmetry leaves distinct, and misses further points near the edges by about 1 meV. The crystal's lattice planes lie up to 9.3 Å apart, so each k-point near a band edge was put on a line of 12 across the zone, at right angles to those planes. As a check, the sums were repeated with lines of half as many, and with a Fourier series that is smoother from one line to the next, each time with other random shifts. That changes the given tables of Seebeck coefficients and conductivities by 5% or less, with a coefficient's size taken as at least 86 μV/K and at most 500.", "The highest power factor is sought among the dopings of 10¹⁷ to 10²¹ per cm³ that give the coefficient the carriers' own sign, and leave the Fermi level within 0.5 eV of the gap. At 900 K it is still rising at one of those limits."]}, "run_times": {"this_property": ["r²SCAN+SOC single point with band energies, 5 runs (30 atoms, 36 k-points): from 27 s (bands at 18 k-points) to 9.3 min (bands at 134 k-points) on 16 vCPUs, summing to 19 min.", "BoltzTraP2, band interpolation and Boltzmann transport, 3 runs (30 atoms, 28 bands): from 35 s (379 irreducible k-points) to 45 s (230 irreducible k-points) on 4 vCPUs (AMD EPYC), summing to 1.9 min.", "BoltzTraP2, band interpolation and search for valleys (30 atoms, 28 bands, 118 irreducible k-points): 4 s on 4 vCPUs (AMD EPYC).", "Together these used 5.1 vCPU-hours."]}}